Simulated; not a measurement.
{"formula": "C11H14BrNO3S", "space_group": "P-1", "property": "orbital make-up of the electronic states", "method": {"name": "r²SCAN+rVV10, with Löwdin's projections of the states", "program": "our DFT code", "known_error": "In our tests on 61 crystals, our DFT code and VASP agreed within 0.05 eV on a centre and 1 point on a share nine times in ten, but another choice of orbitals often changes a share by 10 to 60% of itself, and typically moves a centre by 0.1 eV, or by 0.3 for an early metal's d and 0.7 for a metal's p."}, "notes": ["Our DFT code projects the states on free atoms' orbitals, made orthogonal by Löwdin's method, and our own script averages over energy, so counts and shares are approximate.", "A shell's centre is the mean energy of the middle 80% of its filled states, over all its element's atoms, and its marks are the means around their 10% and 90% points. Its count includes its share of the bonds, so a formally empty shell has one too.", "Energies are from the valence-band top, and states are counted down to −12 eV. A shell may have gaps between its marks, so its centre is a mean and needn't be a level. Weight in a distant band can pull a mark far out, and the centre too.", "The shares of the highest filled and the lowest empty state are means over any states that are degenerate with them. Those within 0.3 eV can differ, since a flatter band nearby can outweigh that state.", "The rest of the states lies in shells that aren't named, such as most elements' outer s, or in no orbital, as between the atoms.", "These states are calculated without spin–orbit coupling, which would split Br 4p.", "The remaining notes are on the crystal's structure and ground state.", "In a crystal of molecules, the gap in r²SCAN+rVV10 was typically 35 to 45% narrower than by G₀W₀ in our tests."], "caution": "Some of these results are doubtful; see the notes after them.", "structure": {"cell": {"a": 5.792, "b": 10.788, "c": 10.788, "alpha": 67.94, "beta": 79.37, "gamma": 87.62}, "sites": [["C", "2i", 0.0023, 0.2049, 0.1658], ["C", "2i", 0.0132, 0.594, 0.7895], ["C", "2i", 0.0921, 0.2854, 0.221], ["C", "2i", 0.1525, 0.1705, 0.5964], ["C", "2i", 0.1921, 0.7539, 0.8966], ["C", "2i", 0.2079, 0.5518, 0.8514], ["C", "2i", 0.2993, 0.634, 0.9046], ["C", "2i", 0.4227, 0.7961, 0.5109], ["C", "2i", 0.4038, 0.1759, 0.6219], ["C", "2i", 0.4305, 0.285, 0.6774], ["C", "2i", 0.4522, 0.0397, 0.7245], ["H", "2i", 0.0199, 0.1529, 0.6879], ["H", "2i", 0.0865, 0.1119, 0.1718], ["H", "2i", 0.119, 0.2669, 0.5204], ["H", "2i", 0.1323, 0.0928, 0.5568], ["H", "2i", 0.2423, 0.2532, 0.2705], ["H", "2i", 0.191, 0.068, 0.8752], ["H", "2i", 0.2421, 0.7937, 0.4963], ["H", "2i", 0.2871, 0.4573, 0.858], ["H", "2i", 0.3001, 0.2743, 0.768], ["H", "2i", 0.4528, 0.6064, 0.9519], ["H", "2i", 0.4089, 0.3827, 0.5995], ["H", "2i", 0.3955, 0.7172, 0.2965], ["H", "2i", 0.4397, 0.8714, 0.5537], ["H", "2i", 0.459, 0.6986, 0.5841], ["O", "2i", 0.1167, 0.8647, 0.079], ["O", "2i", 0.4089, 0.0386, 0.3016], ["O", "2i", 0.5235, 0.8084, 0.003], ["N", "2i", 0.3173, 0.0066, 0.8538], ["S", "2i", 0.2977, 0.8539, 0.9721], ["Br", "2i", 0.117, 0.5166, 0.283]], "relaxed_in": "r²SCAN+rVV10", "starting_structure": "a measured one from the Crystallography Open Database"}, "values": {"filled_shells": {"C 2p": {"electrons_per_atom": 2.9, "centre_eV": -4.26, "lower_mark_eV": -9.0, "upper_mark_eV": -1.1}, "H 1s": {"electrons_per_atom": 0.7, "centre_eV": -5.24, "lower_mark_eV": -11.1, "upper_mark_eV": -2.3}, "O 2p": {"electrons_per_atom": 4.7, "centre_eV": -3.19, "lower_mark_eV": -6.6, "upper_mark_eV": -0.7}, "N 2p": {"electrons_per_atom": 4.1, "centre_eV": -5.45, "lower_mark_eV": -10.9, "upper_mark_eV": -1.0}, "S 3p": {"electrons_per_atom": 1.6, "centre_eV": -7.34, "lower_mark_eV": -10.9, "upper_mark_eV": -4.1}, "Br 4p": {"electrons_per_atom": 5.0, "centre_eV": -1.88, "lower_mark_eV": -5.0, "upper_mark_eV": -0.4}}, "shares_within_0.3_eV_of_the_valence_band_top_percent": {"O 2p": 44, "C 2p": 31, "Br 4p": 15, "N 2p": 4, "H 1s": 2, "the rest": 3}, "shares_within_0.3_eV_of_the_conduction_band_bottom_percent": {"C 2p": 78, "S 3p": 5, "O 2p": 5, "Br 4p": 2, "N 2p": 1, "H 1s": 1, "the rest": 8}, "shares_of_the_highest_filled_state_percent": {"C 2p": 43, "Br 4p": 29, "O 2p": 23, "N 2p": 3, "H 1s": 1, "the rest": 2}, "shares_of_the_lowest_empty_state_percent": {"C 2p": 77, "S 3p": 6, "O 2p": 5, "Br 4p": 2, "H 1s": 1, "N 2p": 1, "the rest": 9}}, "ground_state": {"method": "r²SCAN+rVV10", "program": "our DFT code", "energy_above_hull_meV_per_atom": 221, "magnetic_order": "none"}, "notes_on_the_results": {"notes": ["What a shell has below the lowest energy that is counted, as in the 2s bands of N, O and F, is left out, so its count can be short. That limit may run through a band here, so the marks and centres of H 1s, N 2p and S 3p may depend on it.", "The remaining notes are on the crystal's structure and ground state.", "Its volume ends 8% smaller than in the measured structure from which it began. The calculation leaves out thermal and zero-point expansion."]}, "run_times": {"this_property": ["Our DFT code, r²SCAN+rVV10 single point with density of states (62 atoms, 45 k-points, 360-point k-mesh for the density of states): 2.2 min on 16 vCPUs (AMD EPYC)."]}}